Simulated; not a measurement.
{"formula": "Pu2Rh3As", "space_group": "R-3m", "property": "relaxed structure and formation energy", "method": {"name": "r²SCAN", "program": "dft", "known_error": "On compounds of Pa to Cm in our tests, with or without rVV10, it missed over 50 measured formation enthalpies by 0.07 to 0.08 eV per atom and 147 volumes by 2.2% on average. Its competing phases and elements may have used any of our builds."}, "notes": ["A learned potential took the relaxation's first steps, and DFT finished it. No distortion of lower symmetry was looked for, except any that an order of spins or orbitals brings, so the crystal may be unstable against one.", "In our tests the cohesive energies of 22 transition metals missed by 0.4 eV per atom on average, and a compound carries its elements' errors in proportion.", "In our tests the cohesive energies of Th to Cm missed by up to 1 eV per atom.", "The density takes Pu's mass number as 244.", "The states at the Fermi level are averaged over about 0.1 eV.", "Our list of phases has no other structure of this formula, so none was compared.", "A partly filled 5f shell has several states in r²SCAN, and a calculation can end in one that is up to 0.1 eV per atom above the lowest, with another gap and another ranking of the magnetic orders. In our tests, r²SCAN's volumes for metals with moments on plutonium ran from 6% too small to 10% too large.", "The moments on plutonium are the spins alone, without the orbital moment, which opposes the spin and is usually as large or larger. The real moments on plutonium, and their order, may be quite different, and in many such metals they vanish. With five 5f electrons plutonium's real moment is about 1 μB at most, and with six it is zero, so a larger spin here doesn't mean a larger real moment.", "Plutonium has no stable isotope, so this crystal is radioactive.", "DFT can miss strong correlation in the 5f bands of plutonium, so the real states at the Fermi level may be quite different.", "r²SCAN can give a metal moments that are too large, or that the real one lacks, and can choose the wrong order."], "caution": "Some of these results are doubtful; see the notes after them.", "structure": {"cell": {"a": 5.597, "c": 11.702}, "sites": [["Pu", "6c", 0, 0, 0.3803], ["Rh", "9d", 0.5, 0, 0.5], ["As", "3a", 0, 0, 0]], "relaxed_in": "r²SCAN", "before_relaxation": {"source": "a calculated one from the Alexandria database", "space_group": "R-3m", "cell": {"a": 5.563, "c": 11.982}, "sites": [["Pu", "6c", 0, 0, 0.3795], ["Rh", "9d", 0.5, 0, 0.5], ["As", "3a", 0, 0, 0]]}}, "values": {"formation_energy_eV_per_atom": -0.826, "energy_above_hull_meV_per_atom": 15, "cohesive_energy_eV_per_atom": 5.1, "band_gap_eV": 0.0, "states_at_fermi_level_per_eV_per_atom": 0.86, "unenhanced_sommerfeld_coefficient_mJ_per_K2_per_mol_of_atoms": 2.03, "density_g_per_cm3": 13.68, "volume_Å3_per_atom": 17.64, "magnetic_order": "antiferromagnetic", "kind_of_order_is_decided_in_this_method": true, "net_moment_μB_per_formula_unit": 0.0, "formation_energy_with_spin_orbit_eV_per_atom": -0.837, "band_gap_with_spin_orbit_eV": 0.0, "states_at_fermi_level_with_spin_orbit_per_eV_per_atom": 0.77, "dimensions_of_bonding": 3, "is_polar": false, "nearest_neighbours_Å": {"Rh–As": 2.53, "Pu–Pu": 2.8}, "neighbours": {"Pu": "4 Pu (1 at 2.80 and 3 at 3.41 Å), 9 Rh (3 at 2.98 and 6 at 3.13 Å) and 3 As at 3.28 Å", "Rh": "2 As at 2.53 Å (180° apart), 4 Rh at 2.80 Å and 6 Pu (2 at 2.98 and 4 at 3.13 Å)", "As": "6 Rh at 2.53 Å and 6 Pu at 3.28 Å"}, "lowest_mixture_of_other_formulas": [{"formula": "PuRh2", "space_group": "Fd-3m", "share_of_atoms": 0.5, "formation_energy_eV_per_atom": -0.625}, {"formula": "PuRhAs", "space_group": "Pnma", "share_of_atoms": 0.5, "formation_energy_eV_per_atom": -1.057, "structure_is_by_analogy": true}], "energy_above_that_mixture_meV_per_atom": 15}, "notes_on_the_results": {"notes": ["The values with spin–orbit coupling rest on a further run, with no atom moved and the spins started along c. All the others leave it out. With Pa to Cm we haven't tested the coupling's effect on the formation energy against measurement, and it can differ much between functionals and between programs. The coupling's change in the states at the Fermi level is only rough, above all near a band's edge, since its tetrahedra aren't corrected for the bands' curvature.", "The hull is built from a list of measured and predicted phases of these elements, in the same method. Most of those were relaxed by a learned potential and then loosely by DFT, which in a few left the potential's cell as it was. Where a further search of such a phase's structure and magnetic order ended lower and lowers the hull, that result counts.", "Through its 3 As, Pu shares edges with 3 Pu, and corners with 9 Pu (Pu–As–Pu 117 to 180°). That count leaves out Rh.", "The formation energy is relative to distorted δ-Pu (not its usual form, antiferromagnetic in r²SCAN, unlike the real metal), fcc Rh and black As (not its usual form).", "The relaxed crystal is itself among the listed phases, one from Alexandria.", "In its magnetic order, a distortion strains the crystal by up to 0.6% and shifts atoms by up to 0.02 Å, which is averaged out in the structure that is given."]}, "run_times": {"relaxation_and_ground_state": ["The learned potential PET-OMat, first guess at the structure, which DFT may not use (6 atoms): 12 s on 4 vCPUs (AMD EPYC).", "r²SCAN single point, 8 runs (spin-polarised): from 27 s (6 atoms, 80 k-points) to 2.8 min (6 atoms, 10×10×10 k-mesh) on 4 vCPUs (Intel Xeon), summing to 10 min.", "r²SCAN single point, 7 runs (spin-polarised): from 19 s (24 atoms, 100 k-points, light settings) to 3.4 min (12 atoms, 420 k-points) on 16 vCPUs (Intel Xeon), summing to 8.2 min.", "r²SCAN relaxation, 2 runs (spin-polarised, 6 steps): 86 s (6 atoms, 500 k-points) and 10 min (12 atoms, 200 k-points) on 16 vCPUs (Intel Xeon).", "r²SCAN single point with band energies (12 atoms, 420 k-points, bands at 321 k-points, spin-polarised): 5.6 min on 16 vCPUs (Intel Xeon).", "r²SCAN single point with density of states (12 atoms, 90 k-points, 720-point k-mesh for the density of states, spin-polarised): 1.8 min on 16 vCPUs (Intel Xeon).", "r²SCAN+SOC single point with density of states (12 atoms, 90 k-points, 720-point k-mesh for the density of states): 19 min on 16 vCPUs (Intel Xeon).", "Together these used 13 vCPU-hours."]}}